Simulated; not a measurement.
{"formula": "BaP", "space_group": "C2/m", "property": "spin–orbit splittings at the band edges", "method": {"name": "r²SCAN with spin–orbit coupling", "program": "dft", "known_error": "In our tests on 11 semiconductors with no atom heavier than tellurium, r²SCAN's split-off energies were typically 5% under the measured ones (in Carrier and Wei, arXiv:cond-mat/0403409), while its gaps are usually too narrow, and its spin splittings have had only one test against measurement (Sakano et al., arXiv:1205.3005)."}, "notes": ["The bands, and so the gap, were made self-consistent with spin–orbit coupling, with no atom moved.", "The crystal has an inversion, which with time reversal keeps every level twofold, so no band's spins are split.", "Coordinates of k are in the reciprocal axes of the conventional cell."], "caution": "The crystal's structure or ground state is in some doubt; see the notes after the results.", "values": {"r²SCAN_gap_without_the_coupling_eV": 0.11, "r²SCAN_gap_with_the_coupling_eV": 0.11, "valence_top_at": "zone-boundary point k = (1, 0, 0)", "conduction_bottom_at": "zone-boundary point k = (1, 0, 0)", "valence_spin_splitting_meV": 0, "valence_spin_splitting_coefficient_α_eV_Å": 0, "conduction_spin_splitting_meV": 0, "conduction_spin_splitting_coefficient_α_eV_Å": 0}, "structure": {"cell": {"a": 11.118, "b": 4.471, "c": 4.966, "beta": 98.43}, "sites": [["Ba", "4i", 0.1281, 0, 0.227], ["P", "4i", 0.4173, 0, 0.3396]], "relaxed_in": "r²SCAN+rVV10", "starting_structure": "a calculated one from the Alexandria database"}, "ground_state": {"method": "r²SCAN+rVV10", "program": "dft", "energy_above_hull_meV_per_atom": 32, "magnetic_order": "none"}, "notes_on_the_results": {"notes": ["Without the coupling, neither edge is a threefold level that lies clear of the other bands, so no split-off energy is given.", "The remaining notes are on the crystal's structure and ground state.", "Another structure of this formula, one built by analogy with a form of SrP, in space group P-62m, lies 29 meV per atom below the crystal.", "In r²SCAN+rVV10, a gap as narrow as this crystal's is often half the real one, or less."]}, "run_times": {"this_property": ["r²SCAN single point, 2 runs (4 atoms): 5 s (90 k-points) and 8 s (360 k-points) on 4 vCPUs (AMD EPYC).", "r²SCAN single point with band energies, 3 runs (4 atoms, 192 k-points): from 5 s (bands at 28 k-points) to 11 s (bands at 316 k-points) on 4 vCPUs (AMD EPYC), summing to 21 s.", "r²SCAN+SOC single point with band energies (4 atoms, 120 k-points, with a search for the band edges over many further k-points): 7 s on 16 vCPUs (AMD EPYC).", "Together these used 4.1 vCPU-minutes."]}}